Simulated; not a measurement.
{"step": "N–H → bare N + H in a nearby bond, in a cell of charge −1", "site": "a dangling bond on N, backed by two Si", "place": "1.9 Å into the amorphous SiO₂ from interface 2, Si(001) under nitrided SiO₂", "stack": "nitrided SiO₂ on Si(001)", "series": ["H that leaves one passivated site, to end in a nearby bond (at H146, a dangling bond on N, backed by two Si) in a stack of nitrided SiO₂ on Si(001), by the charge"], "model": "The clean cell has 262 atoms and is 12.2 × 12.2 Å in the plane. It repeats 18 Å of Si and 12 Å of amorphous SiO₂, with no vacuum. In the plane the Si has r²SCAN's lattice constant (a = 5.444 Å). The film is one small, fully bonded network of about 2.3 g/cm³, which stands in for the glass. It has six N atoms near interface 1 and three near interface 2, but its band edges and permittivity are taken as the pure oxide's. The channel's atoms with one, two and three bonds to O or N number 4, 4 and 2 at interface 1, and 4, 6 and 1 at interface 2. The cell is one of 48 networks that were annealed by switching bonds under a model of springs, with five H atoms on chosen sorts of site. The learned potential PET-MAD relaxed the lowest, and r²SCAN chose among eight for a low energy, a clean gap, a small field in the channel and a usual density. The cell was aged until 47 anneals and pushes with PET-MAD proposed nothing that r²SCAN put 0.01 eV lower. r²SCAN then relaxed its atoms and its period. A real interface has many local structures, and this is only one.", "method": "Plane-wave PAW DFT in our DFT code, with waves that fade out about a cutoff of 510 eV and end at 561, the one k-point (¼, ¼, ¼) and 0.01 eV of Gaussian smearing. A model of springs sketched routes for this step, with its possible partners and the sides from which they meet. PET-MAD and another learned potential followed those, and proposed 2 routes. The meta-GGA r²SCAN took a single point at each one's top, and relaxed the ends of each, with all atoms free in a fixed lattice. It ran a climbing-image nudged elastic band of five inner images on 1 of them. The screened hybrid HSE06 then relaxed that route's ends and band again. The values in the double range-separated hybrid HISS are single points on HSE06's structures. A charge's periodic images are removed by this study's own solution of Komsa and Pasquarello's model for layered dielectrics. A band edge is the bulk's in the same functional, lined up by the potential in its layer. Every functional's start, top and end were solved with a search for lower electronic states. This is one step at one site of one model, and another mechanism can be lower. The energies have no vibrations, tunnelling or temperature.", "known_errors": "Against 10 measured activation energies of H₂'s reaction with dangling bonds and of the H's loss, with zero-point terms, HSE06 was 0.35 eV off on average (16% of their size). That missed our marks, but beat predicting no change between like cases. The others' mean misses were: HISS 0.36 eV (17%), r²SCAN 0.39 eV (18%). At the Si and Ge of a channel, its barriers counted from H₂ in the gas were on average 0.33 eV too low (21%), and its energies to free an H atom 0.48 eV too high (18%). Some of the measured barriers count from H₂ dissolved in the oxide, which could move that first error by 0.1 eV (6%) either way. Those are all in Si, SiGe, SiC or SiO₂, and no other material's, passivant's or step's energy was checked. In 162 cases drawn at random, a wider search from another seed found a top over 0.1 eV lower in r²SCAN for 11, by up to 1.05 eV (65% of its barrier). In 124 cases, VASP's r²SCAN barrier on the same structures differed by 0.01 eV on average (0.9%).", "notes": ["In r²SCAN another route's end, with the products placed otherwise, lies 0.08 eV under this one's, so the barrier from there is that much higher.", "In HSE06, HISS and r²SCAN the start has an electron in the stack's own bands, or on atoms further from the site. Its energy then may depend on this thin cell, so no barrier or reaction energy uses it."], "conventions": "The reaction energy is the end's less the start's. Each is this route's own local minimum, with the reactants or the products side by side, and their lowest form can lie well under it. Atoms keep their numbers in the clean stack, but for added ones and the site's own H, which follow those, and z runs across the layers. Each near atom is given in one periodic image, so a bond may cross the cell's edge. An IAO charge is an atom's charge in our DFT code's intrinsic atomic orbitals. This thin cell's gap is wider than the bulk's, so it can hold a carrier on atoms that it would leave in a thick layer.", "bonds_in_HSE06": {"broken": ["N145–H263"], "formed": ["Si4–H263", "Si17–H263"]}, "reverse_barrier_eV": {"HSE06": 0.17, "HISS": 0.25, "r²SCAN": 0.16}, "eV over the neutral passivated site alone and an electron at the conduction edge of Si": {"top": {"HSE06": 3.56, "HISS": 3.83, "r²SCAN": 3.42}, "end": {"HSE06": 3.39, "HISS": 3.58, "r²SCAN": 3.26}}, "paths": {"HSE06": {"distance_along_it_angstrom": [0.0, 0.42, 0.73, 1.31, 2.17, 2.75, 3.52], "uncorrected_energy_eV": [0.0, 0.03, 0.1, 0.31, 1.72, 3.08, 2.91], "lengths_angstrom": {"Si4–H263": [3.01, 2.77, 2.64, 2.48, 2.11, 1.7, 1.7], "Si17–H263": [4.28, 4.0, 3.83, 3.47, 2.84, 2.37, 1.74], "N145–H263": [1.01, 1.01, 1.01, 1.01, 1.14, 1.84, 2.58]}}, "r²SCAN": {"distance_along_it_angstrom": [0.0, 0.63, 1.39, 1.94, 2.62, 3.12, 3.61], "uncorrected_energy_eV": [0.0, 0.07, 0.44, 1.17, 2.93, 2.82, 2.77], "lengths_angstrom": {"Si4–H263": [3.01, 2.67, 2.43, 2.22, 1.69, 1.59, 1.78], "Si17–H263": [4.28, 3.84, 3.33, 2.98, 2.43, 2.01, 1.69], "N145–H263": [1.01, 1.01, 1.01, 1.04, 1.8, 2.31, 2.59]}}}, "hydrogen's_vibrations_in_r²SCAN": {"moving_atoms_with_all_others_held": ["H263"], "harmonic_modes_per_cm": {"start": [430, 1128, 3428], "top": ["534i", 814, 1330], "end": [657, 891, 1238]}, "zero_point_energy_to_add_eV": {"barrier": {"H": -0.176, "D": -0.125}, "reverse_barrier": {"H": -0.04, "D": -0.028}, "reaction_energy": {"H": -0.136, "D": -0.096}}}, "rates": {"about": "Estimates as (kT/h) exp(−barrier/kT), with any zero-point term above, and with no entropy or tunnelling. They are for atoms that already lie as at that end, so the supply of a reactant isn't in them. A barrier under 0.15 eV has none, nor has a path with no top between its ends, or an end that is held or that lies over a dip. The isotope ratio is from the harmonic partition functions of the modes above. An error of 0.1 eV is a factor of 18 at 125 °C, and of 6 at 400 °C.", "reverse at 125 °C": {"log10_per_second": {"HISS": 10.3}, "rate_over_that_with_D_for_every_moving_H": 1.6}, "reverse at 400 °C": {"log10_per_second": {"HISS": 11.6}, "rate_over_that_with_D_for_every_moving_H": 1.5}}, "electrons_in_HSE06": {"gap of Si, eV": 1.13, "start": {"iao_charges": {"H263": 0.32, "N145": -1.08, "Si4": 1.05, "Si17": -0.21}, "hirshfeld_spins": {"Si11": 0.02, "Si40": 0.01, "Si46": 0.01, "Si56": 0.01}}, "top": {"iao_charges": {"H263": -0.04, "N145": -1.14, "Si4": 1.04, "Si17": -0.15}, "hirshfeld_spins": {"N145": 0.2, "H263": 0.17, "Si17": 0.14, "Si4": 0.12}, "localised orbitals over the valence edge of Si": [{"eV": 0.51, "spin": "up", "filling": 1.0, "largest_shares": {"H263": 0.15, "Si17": 0.15, "N145": 0.12, "Si15": 0.08}}, {"eV": 1.76, "spin": "down", "filling": 0.0, "largest_shares": {"H263": 0.11, "N145": 0.09, "Si17": 0.08, "Si23": 0.04}}]}, "end": {"iao_charges": {"H263": -0.09, "N145": -1.23, "Si4": 1.14, "Si17": -0.1}, "hirshfeld_spins": {"Si17": 0.2, "H263": 0.14, "Si4": 0.13, "Si23": 0.12}, "localised orbitals over the valence edge of Si": [{"eV": -0.85, "spin": "down", "filling": 1.0, "largest_shares": {"N145": 0.25}}, {"eV": 0.64, "spin": "up", "filling": 1.0, "largest_shares": {"Si17": 0.16, "H263": 0.15, "Si23": 0.12, "Si4": 0.08}}]}}, "ends_in_HSE06": {"start": [{"atom": "H263", "bonds_angstrom": {"N145": 1.011}}, {"atom": "N145", "bonds_angstrom": {"H263": 1.011, "Si167": 1.703, "Si170": 1.707}, "bond_angles_degrees": [114.6, 115.5, 129.9]}, {"atom": "Si4", "bonds_angstrom": {"O188": 1.625, "O242": 1.643, "Si17": 2.326, "Si15": 2.334}, "bond_angles_degrees": [99.1, 104.6, 109.1, 110.0, 110.8, 122.2]}, {"atom": "Si17", "bonds_angstrom": {"Si7": 2.325, "Si4": 2.326, "Si23": 2.341, "Si28": 2.347}, "bond_angles_degrees": [102.1, 103.1, 108.5, 113.8, 114.4, 115.2]}], "end": [{"atom": "H263", "bonds_angstrom": {"Si4": 1.696, "Si17": 1.744}, "bond_angles_degrees": [87.9]}, {"atom": "N145", "bonds_angstrom": {"Si170": 1.633, "Si167": 1.635}, "bond_angles_degrees": [129.1]}, {"atom": "Si4", "bonds_angstrom": {"O242": 1.61, "O188": 1.623, "H263": 1.696, "Si15": 2.361}, "bond_angles_degrees": [87.2, 90.4, 97.2, 115.3, 118.1, 141.7]}, {"atom": "Si17", "bonds_angstrom": {"H263": 1.744, "Si7": 2.339, "Si28": 2.339, "Si23": 2.409}, "bond_angles_degrees": [79.3, 84.8, 101.6, 113.9, 116.3, 157.4]}]}, "near_atoms_in_HSE06_angstrom": {"start": {"H263": [-0.17, 0.43, -1.98], "Si4": [-1.48, 1.04, 0.66], "N145": [0.79, 0.13, -1.94], "O188": [-0.04, 1.71, 0.3], "Si17": [-1.16, -0.85, 1.99], "Si170": [1.01, -1.54, -1.67], "O242": [-2.09, 0.57, -0.79], "O193": [-0.13, -2.24, -0.76], "Si9": [1.5, 2.17, 0.56], "Si7": [-0.89, -2.69, 0.61], "Si19": [2.53, 0.38, 1.73], "Si167": [1.95, 1.35, -2.2], "O237": [2.43, -1.75, -0.9], "Si28": [0.77, -0.27, 3.21], "O224": [2.09, 2.39, -0.95], "Si154": [-3.23, -0.06, -1.75], "O217": [-2.6, -1.33, -2.55], "O259": [0.92, -2.32, -3.09], "Si15": [-2.4, 2.78, 1.91], "O254": [-2.39, -3.22, 0.16], "O257": [3.36, 0.59, -2.32], "O261": [1.6, 2.22, -3.54], "Si23": [-3.02, -1.41, 3.29], "O256": [-1.26, 1.04, -4.59]}, "top, those over 0.1 Å from the start": {"H263": [0.0, 0.0, 0.0], "Si4": [-1.26, 1.04, 0.48], "N145": [0.77, 0.13, -1.66], "O188": [-0.11, 2.2, 0.24], "O242": [-2.19, 0.68, -0.8], "O193": [-0.11, -2.38, -0.78], "Si9": [1.51, 2.28, 0.51], "Si167": [1.88, 1.28, -2.13], "O237": [2.43, -1.89, -0.86], "Si15": [-2.33, 2.68, 1.87], "O261": [1.52, 2.16, -3.49]}, "end, those over 0.1 Å from the start": {"H263": [-0.21, -0.16, 0.6], "Si4": [-1.36, 1.09, 0.55], "N145": [0.79, 0.16, -1.75], "O188": [-0.12, 2.1, 0.24], "Si9": [1.5, 2.24, 0.47], "O237": [2.41, -1.87, -0.88]}}, "run_times": ["r²SCAN relaxation in our DFT code (262 atoms): 54 s on 16 vCPUs (AMD EPYC).", "r²SCAN single point with a search for lower states in our DFT code (262 atoms): 115 s on 16 vCPUs (AMD EPYC).", "sketches of the reaction's routes from a model of springs: 3 s on 2 vCPUs (Intel Xeon).", "searches for saddles and their ends with a learned potential, and not DFT (262 atoms): 24 s on one shared H100.", "r²SCAN single point in our DFT code, 2 runs (262 atoms): 169 to 326 s each on 16 vCPUs (Intel Xeon).", "r²SCAN relaxation of a reaction's end in our DFT code, 4 runs (262 atoms): 164 to 745 s each on 16 vCPUs (AMD EPYC, Intel Xeon, Intel Xeon 6975P-C).", "search of the reaction's routes with the learned potential PET-MAD (262 atoms): 599 s on 16 vCPUs (AMD EPYC).", "r²SCAN elastic band in our DFT code (262 atoms): 87 s on one H100.", "r²SCAN single point with a search for lower states in our DFT code, 3 runs (262 atoms): 16 to 22 s each on one H100.", "HSE06 relaxation in our DFT code (262 atoms): 19 s on one H200.", "HSE06 single point with a search for lower states in our DFT code (262 atoms): 33 s on one H200.", "HSE06 relaxation of a reaction's end in our DFT code, 2 runs (262 atoms): 18 to 24 s each on one H100.", "HSE06 elastic band in our DFT code (262 atoms): 248 s on one H100.", "HSE06 single point with a search for lower states in our DFT code, 3 runs (262 atoms): 40 to 46 s each on one H100.", "HISS single point with a search for lower states in our DFT code, 3 runs (262 atoms): 51 to 65 s each on one H100.", "HISS single point with a search for lower states in our DFT code (262 atoms): 62 s on one H200.", "r²SCAN displacements of hydrogen in our DFT code, 3 runs (262 atoms): 351 to 717 s each on 16 vCPUs (AMD EPYC, Intel Xeon)."]}